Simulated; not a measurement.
{"material": "amorphous Ge₃₅Te₃₄Se₃₁", "family": "selector and phase-change alloys", "design": {"base": "Ge", "second": "Se", "second_percent": 31, "third": "Te", "third_percent": 34, "fourth": null, "fourth_percent": 0}, "nominal_atomic_percent": {"Ge": 35.0, "Se": 31.0, "Te": 34.0}, "method": "One cell of this glass, which learned potentials quenched from the melt and DFT then relaxed. One cell's values scatter about the glass's. The melts were cooled under a load, which was chosen to bring six trial glasses near their measured densities. So fast a quench leaves more disorder than a real glass has, and the composition may really crystallise or unmix. VASP then calculated the cells in r²SCAN+rVV10 at one k-point, without spin. A cell counts as relaxed if no force is over 0.15 eV/Å. A learned potential proposes how the ions follow a strain or a field, and directions in which it slides are pinned. That can leave one cell's modulus a fifth too high. The moduli are Voigt's averages, an upper bound. Neighbours are counted within 0.4 Å of the sum of their covalent radii but not across four-membered rings, and their means are over the atoms. The mean bond length averages each kind of bond's median. The formation energy is from the elements' crystals and molecules, whose runs had their own cutoff and k-meshes, with no correction. The electrons' responses are plain r²SCAN's. The spectrum is of independent electrons on a finer mesh, with the empty bands raised by HSE06's shift. Tauc's line is fitted where α is 100,000 to 400,000 per cm. The index is at 1550 nm, from that spectrum alone. The index leaves out the defects' absorption, below the Tauc gap or under 0.25 eV in r²SCAN. A nearly gapless cell's index can be a fifth from the others'.", "check_against_measurements": {"summary": "Against measurements on chalcogenide films and glasses, this method's mean error, and its root-mean-square error in a change, were: density 3% low and 4% (32 cases, and 1 with no value); Young's modulus 14% low and 20% (32 cases); index 7% high and 11% (18 cases); dielectric constant κ 4% high and 24% (8 cases, and 2 with no value); Tauc gap 22% low and 29% (27 cases). Over amorphous materials of all sorts, they were 1% high and 2% for 50 bond lengths, and 1% high and 13% for 53 coordination numbers. Between like materials the Tauc gap did no better than predicting no change. There were too few cases to judge dielectric constant κ. No formation energy or thermal conductivity was compared.", "properties": {"density": {"bar": "met", "least_change_taken_as_resolved": "10%"}, "Young's modulus": {"bar": "missed, with an error in a change of 20%, against a bar of 13% and 44% for predicting no change", "least_change_taken_as_resolved": "22%"}, "refractive index": {"bar": "missed, with an error in a change of 11%, against a bar of 3.5% and 22% for predicting no change", "least_change_taken_as_resolved": "13%"}, "mean bond length": {"bar": "missed, with an error in a change of 2.7% among films, against a bar of 2% and 22% for predicting no change", "least_change_taken_as_resolved": "4%"}, "mean coordination number": {"bar": "missed, with an error in a change of 13% (15% among films), against a bar of 10% and 69% for predicting no change", "least_change_taken_as_resolved": "17%"}}, "failed": {"Tauc gap, between like materials": "an error in a change of 29%, against a bar of 9% and 24% for predicting no change"}}, "atoms_in_the_cell": {"Ge": 35, "Se": 31, "Te": 34}, "density_g_per_cm3": 5.046, "youngs_modulus_gpa": 25.989, "mean_coordination": 2.76, "mean_bond_length_angstrom": 2.543, "formation_energy_ev_per_atom": -0.073, "static_dielectric_constant": 17.56, "refractive_index": 3.619, "tauc_gap_ev": 0.643, "bulk_modulus_gpa": 18.676, "shear_modulus_gpa": 10.247, "electronic_dielectric_constant": 11.35, "hse06_gap_between_levels_at_gamma_ev": 0.883, "failures": [], "structure_from_the_learned_potential": {"cubic_cell_side_angstrom": 14.456, "positions_angstrom": {"Ge": [[2.826, 12.554, 11.386], [11.721, 2.758, 2.74], [8.87, 8.784, 3.48], [1.348, 9.007, 3.273], [7.594, 1.649, 12.194], [6.577, 11.878, 2.053], [1.533, 10.395, 8.806], [9.745, 1.226, 14.337], [3.473, 7.9, 11.189], [2.88, 3.854, 0.432], [13.673, 4.532, 5.734], [0.694, 1.537, 7.227], [2.17, 5.65, 3.513], [8.466, 9.322, 9.682], [14.103, 11.835, 2.676], [11.281, 0.607, 6.827], [13.365, 1.114, 0.313], [9.958, 12.642, 9.739], [1.783, 0.232, 14.08], [9.133, 4.967, 13.76], [12.196, 9.122, 1.448], [10.01, 3.764, 5.873], [3.74, 2.03, 11.361], [6.15, 12.378, 9.443], [11.787, 7.148, 12.749], [13.131, 4.614, 8.151], [9.743, 10.918, 6.227], [10.707, 11.466, 13.285], [3.081, 11.454, 5.282], [6.833, 2.822, 6.424], [6.723, 6.391, 9.079], [3.529, 3.033, 4.934], [7.286, 11.352, 6.004], [6.246, 14.379, 3.897], [13.722, 12.199, 6.601]], "Se": [[14.422, 0.761, 12.662], [1.829, 10.857, 1.925], [13.866, 2.202, 5.285], [8.067, 12.107, 11.05], [9.316, 14.315, 8.254], [0.815, 12.66, 4.857], [13.935, 10.048, 7.582], [9.619, 1.625, 5.0], [3.726, 1.694, 14.074], [1.128, 5.932, 5.646], [2.527, 9.007, 5.296], [7.541, 0.346, 14.211], [10.007, 10.12, 1.86], [12.34, 6.902, 0.64], [6.219, 4.092, 9.486], [0.9, 11.21, 10.96], [10.977, 4.954, 12.287], [2.981, 11.885, 7.739], [11.404, 14.317, 0.93], [2.321, 8.15, 9.096], [1.397, 7.109, 1.843], [2.933, 12.693, 13.761], [13.092, 3.395, 0.712], [4.703, 13.28, 2.463], [4.693, 11.179, 10.992], [9.905, 8.621, 5.587], [12.859, 6.885, 8.91], [2.351, 0.219, 10.451], [0.63, 0.112, 1.723], [8.003, 4.965, 5.955], [10.461, 10.555, 8.468]], "Te": [[6.56, 10.917, 14.114], [11.491, 12.556, 5.155], [6.118, 7.867, 11.163], [8.263, 6.349, 2.799], [5.219, 6.932, 6.993], [3.047, 0.8, 6.384], [1.168, 4.917, 13.186], [11.628, 5.229, 4.233], [4.76, 5.989, 3.626], [10.015, 9.002, 12.194], [9.328, 3.338, 1.458], [13.952, 7.222, 11.192], [0.707, 3.352, 9.133], [5.911, 2.494, 3.758], [5.067, 5.205, 0.918], [10.909, 3.275, 8.327], [3.261, 5.295, 11.451], [8.496, 13.432, 2.933], [6.417, 9.913, 3.916], [12.048, 12.58, 11.201], [5.925, 0.735, 10.475], [9.214, 6.8, 8.96], [10.164, 1.566, 11.799], [6.326, 9.87, 7.877], [13.247, 9.249, 3.862], [13.864, 14.037, 8.444], [2.608, 9.222, 13.281], [8.532, 7.354, 0.129], [6.969, 4.191, 12.527], [1.718, 3.193, 2.729], [13.181, 10.75, 14.183], [4.95, 8.708, 0.186], [4.546, 4.158, 7.358], [6.068, 13.613, 6.366]]}}, "structure_relaxed_by_dft": {"cubic_cell_side_angstrom": 14.534, "positions_angstrom": {"Ge": [[2.857, 12.634, 11.373], [11.779, 2.736, 2.777], [8.968, 8.819, 3.494], [1.338, 9.085, 3.236], [7.614, 1.58, 12.327], [6.548, 11.817, 2.061], [1.603, 10.405, 8.81], [9.813, 1.149, 14.457], [3.469, 7.833, 11.22], [2.929, 3.798, 0.503], [13.787, 4.586, 5.794], [0.734, 1.552, 7.3], [2.146, 5.694, 3.5], [8.641, 9.407, 9.783], [14.142, 11.956, 2.725], [11.37, 0.582, 6.858], [13.419, 1.07, 0.343], [10.019, 12.689, 9.805], [1.78, 0.164, 14.144], [9.165, 4.911, 13.873], [12.261, 9.223, 1.457], [10.101, 3.769, 5.855], [3.834, 2.032, 11.53], [6.188, 12.401, 9.422], [11.827, 7.208, 12.852], [13.211, 4.702, 8.218], [9.569, 11.124, 6.32], [10.75, 11.525, 13.383], [3.122, 11.513, 5.284], [6.893, 2.95, 6.419], [6.756, 6.598, 9.142], [3.544, 2.949, 5.067], [7.076, 11.53, 5.68], [6.288, 14.419, 4.052], [13.806, 12.295, 6.645]], "Se": [[14.481, 0.736, 12.757], [1.766, 10.945, 1.894], [14.056, 2.265, 5.317], [8.092, 12.206, 11.082], [9.464, 14.482, 8.418], [0.848, 12.747, 4.914], [14.081, 10.112, 7.571], [9.674, 1.616, 5.021], [3.742, 1.611, 14.251], [1.116, 6.063, 5.638], [2.603, 9.035, 5.207], [7.598, 0.275, 14.373], [10.063, 10.156, 1.83], [12.356, 6.983, 0.666], [6.181, 4.29, 9.449], [0.901, 11.374, 10.856], [11.002, 5.013, 12.37], [3.11, 11.844, 7.755], [11.485, 14.326, 0.984], [2.259, 8.113, 9.152], [1.392, 7.161, 1.817], [2.876, 12.688, 13.771], [13.099, 3.356, 0.7], [4.724, 13.261, 2.654], [4.686, 11.211, 10.965], [9.904, 8.787, 5.652], [12.93, 6.962, 9.023], [2.363, 0.295, 10.581], [0.643, 0.072, 1.717], [8.155, 5.075, 5.895], [10.565, 10.662, 8.519]], "Te": [[6.425, 11.141, 14.102], [11.577, 12.67, 5.253], [6.122, 7.975, 11.288], [8.428, 6.305, 2.898], [5.385, 7.272, 6.996], [3.157, 0.794, 6.651], [1.229, 4.78, 13.283], [11.763, 5.195, 4.202], [4.735, 5.989, 3.582], [10.101, 9.066, 12.26], [9.356, 3.28, 1.487], [14.017, 7.227, 11.32], [0.756, 3.466, 9.128], [5.897, 2.473, 3.8], [5.105, 5.217, 0.883], [11.005, 3.31, 8.306], [3.283, 5.191, 11.496], [8.474, 13.363, 2.972], [6.435, 9.496, 3.359], [12.088, 12.707, 11.313], [5.945, 0.671, 10.604], [9.281, 6.871, 9.047], [10.18, 1.481, 11.907], [6.567, 10.033, 7.854], [13.316, 9.337, 3.88], [13.912, 14.151, 8.509], [2.542, 9.172, 13.263], [8.336, 7.193, 0.241], [6.997, 4.11, 12.648], [1.693, 3.202, 2.788], [13.252, 10.825, 14.24], [4.85, 8.913, 0.213], [4.63, 4.425, 7.297], [6.28, 13.946, 6.591]]}}, "run_times": ["melt and quench on a learned NEP in LAMMPS, and an anneal on PET-MAD-S 1.6, 6 runs (100 atoms): 1,014 to 1,072 s each on 4 vCPUs (AMD EPYC).", "r²SCAN+rVV10 relaxation in VASP, 6 runs (100 atoms): 699 to 2,042 s each on 16 vCPUs (AMD EPYC, Intel Xeon).", "r²SCAN response to a field in VASP, 4 runs (100 atoms): 1,684 to 3,428 s each on 16 vCPUs (AMD EPYC, Intel Xeon).", "r²SCAN+rVV10 force constants in VASP, 4 runs (100 atoms): 414 to 734 s each on 16 vCPUs (AMD EPYC, Intel Xeon).", "r²SCAN+rVV10 elastic constants in VASP, 6 runs (100 atoms): 701 to 1,218 s each on 16 vCPUs (AMD EPYC, Intel Xeon).", "HSE06 levels in VASP, 4 runs (100 atoms): 153 to 242 s each on 16 vCPUs (AMD EPYC, Intel Xeon).", "r²SCAN optical spectrum in VASP, 4 runs (100 atoms): 599 to 816 s each on 16 vCPUs (AMD EPYC)."]}